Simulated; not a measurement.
{"formula": "Ag4AlSn", "space_group": "P4/mmm", "property": "plasma frequency and Fermi velocity", "method": {"name": "r²SCAN", "program": "The DFT code and BoltzTraP2 26.3.1", "known_error": "In our tests on 28 metals, its plasma frequencies missed the measured ones by 13% in the median and were mostly too high, most of all in the magnets Fe and FeSn, at 1.7 and 2.6 times the measured."}, "notes": ["BoltzTraP2 interpolated the bands from 1144 irreducible k-points. The sums over the Fermi surface are at 300 K, without spin–orbit coupling. The plasma frequency is Drude's, unscreened. All electrons are taken to have one mean free path λ, which isn't calculated. Correlations that make electrons heavier are left out.", "The remaining notes are on the crystal's structure and ground state.", "r²SCAN puts grey tin, the reference for Sn, about 0.1 eV per atom too far below white tin, the metal (against the real difference in Mehl et al., arXiv:2010.07168). So a metal's formation energy can be about 0.1 eV too high for each Sn atom, as our fit to measured intermetallics also finds, with a wide scatter. That changes its energy above the hull only where elemental Sn is a competing phase."], "values": {"plasma_frequency_eV": 6.13, "rms_fermi_velocity_1e5_m_per_s": 11.2, "resistivity_times_mean_free_path_1e-16_ohm_m2": 15.6, "lowest_plasma_frequency_eV": 4.92, "highest_plasma_frequency_eV": 6.65, "resistivity_times_mean_free_path_along_best_axis_1e-16_ohm_m2": 13.5, "resistivity_times_mean_free_path_along_worst_axis_1e-16_ohm_m2": 22.4}, "structure": {"cell": {"a": 3.172, "c": 10.86}, "sites": [["Ag", "2g", 0, 0, 0.3076], ["Ag", "2h", 0.5, 0.5, 0.14], ["Al", "1a", 0, 0, 0], ["Sn", "1d", 0.5, 0.5, 0.5]], "relaxed_in": "r²SCAN", "starting_structure": "a calculated one from the Alexandria database"}, "ground_state": {"method": "r²SCAN", "program": "dft", "energy_above_hull_meV_per_atom": 92, "magnetic_order": "none"}, "notes_on_the_results": {"notes": ["The plasma frequency is 6.65 eV in the ab plane and 4.92 along c, with a root mean square of 6.13. On their own k-mesh, these sums have 0.21 states per eV and atom at the Fermi level.", "The resistivity times λ is 13.5 × 10⁻¹⁶ Ω m² in the ab plane and 22.4 along c, with a harmonic mean of 15.6."]}, "run_times": {"this_property": ["r²SCAN single point with band energies, 5 runs (6 atoms, 392 k-points): from 12 s (bands at 84 k-points) to 26 s (bands at 320 k-points) on 4 vCPUs (AMD EPYC), summing to 98 s.", "r²SCAN single point with band energies, 2 runs (6 atoms, 392 k-points): 10 s (bands at 459 k-points) and 13 s (bands at 1,144 k-points) on 16 vCPUs (AMD EPYC).", "BoltzTraP2, band interpolation and Boltzmann transport, 4 runs (6 atoms, 4 bands): from 8 s (84 irreducible k-points) to 17 s (1,144 irreducible k-points) on 4 vCPUs (AMD EPYC), summing to 41 s.", "Together these used 15 vCPU-minutes."]}}